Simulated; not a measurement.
{"formula": "Ba2Pt4InSn", "space_group": "P-3m1", "property": "Mössbauer parameters", "of": {"nucleus": "119Sn"}, "method": {"name": "r²SCAN", "program": "dft", "known_error": "In our tests its isomer shifts missed 27 measured ones by 0.12 mm/s on average, and its splittings were typically a quarter off, and too large for tin(II)."}, "notes": ["The parameters are for atoms at rest. Velocities are for the γ ray of 23.87 keV. The splitting has the sign of eQVzz, for the excited level's tabulated quadrupole moment Q of −132 mb (Stone, IAEA, INDC(NDS)-0833, 2021).", "The isomer shift is against CaSnO₃ or SnO₂, from the density at the nucleus by a straight line that is fitted to the measured shifts of 27 sites. How well it ranks similar crystals hasn't been tested.", "Spin–orbit coupling is left out, which can move the gradients at and beside Pt, In and Sn. In our tests it moved some heavy elements' by next to nothing, and Bi's in Bi₂Se₃ by over half."], "structure": {"cell": {"a": 4.636, "c": 11.149}, "sites": [["Ba", "2d", "1/3", "2/3", 0.2518], ["Pt", "2d", "1/3", "2/3", 0.5453], ["Pt", "2d", "1/3", "2/3", 0.9606], ["In", "1a", 0, 0, 0], ["Sn", "1b", 0, 0, 0.5]], "relaxed_in": "r²SCAN", "starting_structure": "a calculated one from the Open Quantum Materials Database"}, "values": {"sites": {"Sn": {"isomer_shift_mm_per_s": 1.47, "quadrupole_splitting_mm_per_s": -1.16, "Vzz_1e21_V_per_m2": 14.0, "asymmetry": 0, "Vzz_axis": "along c"}}}, "ground_state": {"method": "r²SCAN", "program": "dft", "energy_above_hull_meV_per_atom": 60, "magnetic_order": "none"}, "notes_on_the_results": {"notes": ["By Löwdin's projections, Sn's valence shell holds 1.35 s and 2.85 p electrons, of which the p orbital along the axis of Vzz holds 0.90 electrons, and the two across it 0.97 each on average. These counts move charge from anions to cations, so they compare only between sites with like neighbours, and to about 0.03 electron. In our tests an imbalance of under 0.2 electron followed the gradient poorly. In a few test crystals an s electron was worth about +3.6 mm/s of shift, and a p electron −0.4."]}, "run_times": {"this_property": ["r²SCAN single point with electric field gradients, 2 runs (8 atoms): 11 s (1,125 k-points) and 16 s (1,944 k-points) on 16 vCPUs (AMD EPYC).", "r²SCAN single point (8 atoms, 540 k-points): 26 s on 4 vCPUs (AMD EPYC).", "Together these used 8.9 vCPU-minutes."]}}